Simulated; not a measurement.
{"formula": "MgS2O7", "space_group": "P-1", "property": "point defect", "of": {"defect": "O vacancy", "site": ["O", "2i", 0.2175, 0.5245, 0.8624]}, "method": {"name": "HSE06 supercell at one k-point, with the atoms held where r²SCAN left them after a search in PBEsol, and corrected for its size", "program": "VASP 6.6.1, with our DFT code for the band gap and the permittivities, and pydefect 0.10.1 for the correction", "known_error": "Seven anion vacancies' levels were 0.5 eV from measured ones on average."}, "notes": ["Charges from +2 to −2 were calculated, in a supercell of 60 atoms whose images lie 9.6 Å apart. There, at one mean-value k-point, away from Γ, VASP relaxed 16 defect structures with PBEsol, and then, with r²SCAN, the best at each charge that the defect held. A relaxation stops, often at its first step in the second functional, once it is predicted to gain under 4 meV more in the first or 8 meV in the second, and that gain is counted. One that runs out of steps may have up to 50 meV left. The size correction (after Kumagai and Oba) uses a static permittivity of 3.8 to 5.1 by axis. Of two sites it is on the one that is lowest at a charge of +2, by 0.27 eV in PBEsol. Its other charges were started only there, and on another site its levels may differ. Of the seven sites that O has, only three were calculated.", "The remaining notes are on the crystal's structure and ground state.", "The gap in r²SCAN is typically 20 to 30% too narrow, by our tests."], "caution": "Some of these results are doubtful; see the notes after them.", "values": {"host_band_gap_eV": 7.86, "stable_charges": [2, 1, 0, -1, -2], "transition_levels": [{"charges": "+2/+1", "above_valence_band_eV": 0.83, "below_conduction_band_eV": 7.03}, {"charges": "+1/0", "above_valence_band_eV": 1.42, "below_conduction_band_eV": 6.44}, {"charges": "0/-1", "above_valence_band_eV": 5.23, "below_conduction_band_eV": 2.63}, {"charges": "-1/-2", "above_valence_band_eV": 5.79, "below_conduction_band_eV": 2.07}]}, "structure": {"cell": {"a": 4.912, "b": 6.978, "c": 8.241, "alpha": 92.39, "beta": 94.72, "gamma": 105.92}, "sites": [["Mg", "1a", 0, 0, 0], ["Mg", "1h", 0.5, 0.5, 0.5], ["S", "2i", 0.0032, 0.6427, 0.2661], ["S", "2i", 0.3689, 0.7506, 0.811], ["O", "2i", 0.0885, 0.8072, 0.1643], ["O", "2i", 0.1597, 0.3208, 0.6034], ["O", "2i", 0.159, 0.8596, 0.8199], ["O", "2i", 0.2175, 0.5245, 0.8624], ["O", "2i", 0.2308, 0.5571, 0.3155], ["O", "2i", 0.3969, 0.1894, 0.0633], ["O", "2i", 0.4464, 0.7294, 0.6469]], "relaxed_in": "r²SCAN", "starting_structure": "a calculated one from the Materials Project"}, "ground_state": {"method": "r²SCAN", "program": "our DFT code", "energy_above_hull_meV_per_atom": 0, "magnetic_order": "none"}, "notes_on_the_results": {"notes": ["From another starting structure this defect rearranged the whole cell, so a lower form exists, its energies are upper limits, and its levels may be wrong.", "VASP then ran HSE06 on five of the defect's structures and on the perfect cell, with the atoms held. Those are the states that were stable in r²SCAN or might become so, and the hybrid hasn't tested any other charge. The valence-band top is the perfect cell's highest level, moved by r²SCAN's step from its k-point to the true top, and the gap of 7.9 eV is HSE06's by our DFT code.", "As the Fermi level rises through the gap, the defect's charge goes from +2 to +1, then 0, then −1, then −2. (+2/+1) lies 0.83 eV above the valence-band top and 7.03 eV below the conduction-band bottom. (+1/0) lies 1.42 eV above the valence-band top and 6.44 eV below the conduction-band bottom. (0/−1) lies 5.23 eV above the valence-band top and 2.63 eV below the conduction-band bottom. (−1/−2) lies 5.79 eV above the valence-band top and 2.07 eV below the conduction-band bottom.", "Counting from the valence-band top, the study from r²SCAN's energies, in the same gap, has (+2/+1) at 0.75 eV; (+1/0) at 1.47 eV; (0/−1) at 5.03 eV; (−1/−2) at 5.89 eV.", "At a charge of +2, one S atom nearby moves 1.3 Å away from the site, and then has 3 O at 1.43 Å. At a charge of +1, with one unpaired electron and 97% of the atoms' spin on one S and three O, one O atom nearby moves 2.5 Å, into the empty site (so that the vacancy is then on that atom's site), and then has 2 S at 1.60 to 1.71 Å. At a charge of 0, its 2 nearest S (at first 1.64 Å away) move by 0.1 to 0.3 Å inwards. At a charge of −1, with one unpaired electron and 76% of the atoms' spin on two S and three O, its 2 nearest S (at first 1.64 Å away) move about 0.05 Å inwards. At a charge of −2, its 2 nearest S (at first 1.64 Å away) move about 0.05 Å outwards.", "At a charge of −2, HSE06 leaves a force of 0.8 eV/Å, net of any in the perfect cell, on an atom, so that state might gain up to some tenths of an eV by relaxing.", "It didn't settle on every site, so a lower one may have been missed.", "At a charge of +1 the vacancy has moved from the site that is named to a neighbouring one, which may be of another kind. Only the nearest neighbours are listed, so longer bonds may be left out.", "In the study in r²SCAN, the last hole at a charge of +2 is bound hardly more deeply, if at all, than one that traps itself in the perfect crystal, which gains 1.07 eV with its self-interaction avoided. So it may belong or pass to the host, and that charge may not be stable. In the study in r²SCAN, the last electron at a charge of −1 and −2 is bound hardly more deeply, if at all, than one that traps itself in the perfect crystal, which gains 3.31 eV with its self-interaction avoided. So it may belong or pass to the host, and those charges may not be stable. HSE06 often makes so wide a gap too narrow, by a few tenths of an eV or, in the widest, by over 2 eV, so levels may lie further from one edge or both than is given, and one just inside the true gap may be missed."]}, "run_times": {"this_property": ["Our DFT code, r²SCAN single point (20 atoms, 40 k-points): 12 s on 4 vCPUs (Intel Xeon 6975P-C).", "Our DFT code, HSE06 single point (20 atoms, 24 k-points): 55 s on 16 vCPUs (Intel Xeon).", "Our DFT code, r²SCAN single point with band energies (20 atoms, 72 k-points, bands at 4 k-points): 14 s on 4 vCPUs (AMD EPYC 9R45).", "Our DFT code, r²SCAN DFPT Γ-point phonons, permittivity and Born charges with their ground state (20 atoms, 40 k-points, further k-points of its own for the field's response): 4 s on one H100 GPU.", "pydefect, finite-size charge corrections, 20 runs: 1 to 3 s each on 4 vCPUs, summing to 40 s.", "Its runs, timed or not, include those on the perfect crystal, and the semilocal search for the defect's structures."]}}